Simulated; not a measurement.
{"formula": "AgHg2AlTe4", "space_group": "I-42m", "property": "point defect", "of": {"defect": "Al vacancy"}, "method": {"name": "HSE06 supercell at one k-point, with the atoms held where r²SCAN+rVV10 left them after a search in PBEsol, and corrected for its size", "program": "VASP 6.6.1, with our DFT code for the band gap and the permittivities, and pydefect 0.10.1 for the correction", "known_error": "This sort of defect wasn't checked systematically, but donors' levels deeper than 0.1 eV were 0.3 eV from measured ones on average, and anion vacancies' 0.5 eV."}, "notes": ["Charges from +1 to −3 were calculated, in a supercell of 48 atoms whose images lie 11.9 Å apart. There, at one mean-value k-point, away from Γ, VASP relaxed 26 defect structures with PBEsol, and then, with r²SCAN+rVV10, the best at each charge that the defect held. A relaxation stops, often at its first step in the second functional, once it is predicted to gain under 4 meV more in the first or 8 meV in the second, and that gain is counted. One that runs out of steps may have up to 50 meV left. The size correction (after Kumagai and Oba) uses a static permittivity of 14.5 to 18.3 by axis.", "The remaining notes are on the crystal's structure and ground state.", "The ground state's two gaps alone don't show whether spin–orbit coupling has inverted the bands.", "r²SCAN+rVV10 puts Cu's and Ag's filled d levels too high, so such a compound's gap is typically 0.6 to 1.1 eV too narrow, and can close.", "With spin–orbit coupling a gap in r²SCAN+rVV10 is usually too narrow, unless the bands are inverted, so it needn't be nearer the real one than the gap without."], "caution": "Some of these results are doubtful; see the notes after them.", "structure": {"cell": {"a": 6.433, "c": 12.531}, "sites": [["Ag", "2a", 0, 0, 0], ["Hg", "4d", 0, 0.5, 0.25], ["Al", "2b", 0, 0, 0.5], ["Te", "8i", 0.2401, 0.2401, 0.3834]], "relaxed_in": "r²SCAN+rVV10", "starting_structure": "a calculated one from the Alexandria database"}, "values": {"host_band_gap_eV": 0.97, "stable_charges": [0, -1, -3], "further_charges_may_be_stable": true, "transition_levels": [{"charges": "0/-1", "above_valence_band_eV": 0.39, "below_conduction_band_eV": 0.58}, {"charges": "-1/-3", "above_valence_band_eV": 0.74, "below_conduction_band_eV": 0.23}]}, "ground_state": {"method": "r²SCAN+rVV10", "program": "our DFT code", "energy_above_hull_meV_per_atom": 2, "magnetic_order": "none"}, "notes_on_the_results": {"notes": ["VASP then ran HSE06 on five of the defect's structures and on the perfect cell, with the atoms held. Those are the states that were stable in r²SCAN or might become so, and the hybrid hasn't tested any other charge. The valence-band top is the perfect cell's highest level, moved by r²SCAN's step from its k-point to the true top, and the gap of 1.0 eV is HSE06's by our DFT code. These values leave out spin–orbit coupling, which narrows the ground state's gap by 0.21 eV.", "As the Fermi level rises through the gap, the defect's charge goes from 0 to −1, then −3. (0/−1) lies 0.39 eV above the valence-band top and 0.58 eV below the conduction-band bottom. (−1/−3) lies 0.74 eV above the valence-band top and 0.23 eV below the conduction-band bottom. It takes more than one electron at once, but there the charge −2 lies 0.01 eV higher, so near that a negative U isn't shown. No positive state was found to be stable in the gap (though the crossing (+1/0) lies only 0.14 eV inside the valence band).", "Counting from the valence-band top, the study from r²SCAN+rVV10's energies, in the same gap, has (+1/0) at 0.18 eV; (0/−1) at 0.24 eV; (−1/−2) at 0.38 eV; (−2/−3) at 0.81 eV.", "At a charge of −3, its 4 nearest Te (at first 2.63 Å away) move about 0.25 Å inwards. At a charge of −1, its 4 nearest Te (at first 2.63 Å away) move by 0.2 to 0.7 Å inwards, and two Te have formed a bond of 2.85 Å. At a charge of 0, with one unpaired electron and 49% of the atoms' spin on two Te, its 4 nearest Te (at first 2.63 Å away) move by 0.2 to 0.6 Å inwards, and two Te have formed a bond of 2.85 Å.", "At a charge of −1 or above, the vacancy's holes can bond the anions around it in many ways. So further starting structures brought those anions together, or moved one towards the empty site. The most promising new structures, if any, were also relaxed in r²SCAN+rVV10, and count where it finds them clearly lower. A still lower one isn't ruled out. That near the conduction-band bottom, and at so high a charge, (−1/−3) may not lie in the gap at all, given the error of the correction for the cell's size."]}, "run_times": {"this_property": ["Our DFT code, r²SCAN single point, 2 runs (8 atoms): 5 s (32 k-points) and 15 s (147 k-points) on 4 vCPUs (AMD EPYC).", "Our DFT code, r²SCAN single point with band energies, 3 runs (8 atoms): from 11 s (75 k-points, bands at 4 k-points) to 24 s (5×5×5 k-mesh, bands at 61 k-points) on 4 vCPUs (AMD EPYC), summing to 50 s.", "Our DFT code, HSE06 single point with band energies (8 atoms, 75 k-points, bands at 2 k-points): 68 s on 16 vCPUs (AMD EPYC).", "Our DFT code, HSE06 single point (8 atoms, 75 k-points): 53 s on 16 vCPUs (AMD EPYC).", "Our DFT code, r²SCAN DFPT Γ-point phonons, permittivity and Born charges with their ground state (8 atoms, 147 k-points, further k-points of its own for the field's response): 84 s on 16 vCPUs (AMD EPYC).", "pydefect, finite-size charge corrections, 35 runs: 2 to 4 s each on 4 vCPUs, summing to 78 s.", "Its runs, timed or not, include those on the perfect crystal, and the semilocal search for the defect's structures."]}}